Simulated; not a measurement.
{"formula": "MgZnSe2", "space_group": "I-42d", "property": "point defect", "of": {"defect": "interstitial H"}, "method": {"name": "HSE06 supercell at one k-point, with the atoms held where r²SCAN+rVV10 left them after a search in PBEsol, and corrected for its size", "program": "VASP 6.6.1, with our DFT code for the band gap and the permittivities, and pydefect 0.10.1 for the correction", "known_error": "Hydrogen's levels were 0.09 eV from measured ones on average in eight semiconductors, though in wide gaps it came out deep where a shallow state is also seen."}, "notes": ["Charges from +1 to −1 were calculated, in a supercell of 48 atoms whose images lie 10.8 Å apart. There, at one mean-value k-point, away from Γ, VASP relaxed nine defect structures with PBEsol, and then, with r²SCAN+rVV10, the best at each charge that the defect held. A relaxation stops, often at its first step in the second functional, once it is predicted to gain under 4 meV more in the first or 8 meV in the second, and that gain is counted. One that runs out of steps may have up to 50 meV left. The size correction (after Kumagai and Oba) uses a static permittivity of 7.8 to 7.9 by axis.", "Only its likeliest places were calculated, so a lower one may have been missed. Only the nearest neighbours are listed, so longer bonds may be left out.", "The remaining notes are on the crystal's structure and ground state.", "The gap in r²SCAN+rVV10 is typically 20 to 30% too narrow, by our tests."], "caution": "Some of these results are doubtful; see the notes after them.", "structure": {"cell": {"a": 5.8, "c": 11.514}, "sites": [["Mg", "4a", 0, 0, 0], ["Zn", "4b", 0, 0, 0.5], ["Se", "8d", 0.2657, 0.25, 0.125]], "relaxed_in": "r²SCAN+rVV10", "starting_structure": "a calculated one from the Alexandria database"}, "values": {"host_band_gap_eV": 3.06, "stable_charges": [1, -1], "transition_levels": [{"charges": "+1/-1", "above_valence_band_eV": 1.85, "below_conduction_band_eV": 1.21}]}, "ground_state": {"method": "r²SCAN+rVV10", "program": "our DFT code", "energy_above_hull_meV_per_atom": 25, "magnetic_order": "none"}, "notes_on_the_results": {"notes": ["VASP then ran HSE06 on four of the defect's structures and on the perfect cell, with the atoms held. Those are the states that were stable in r²SCAN or might become so, and the hybrid hasn't tested any other charge. The valence-band top is the perfect cell's highest level, moved by r²SCAN's step from its k-point to the true top, and the gap of 3.1 eV is HSE06's by our DFT code.", "As the Fermi level rises through the gap, the defect's charge goes from +1 to −1. (+1/−1) lies 1.85 eV above the valence-band top and 1.21 eV below the conduction-band bottom. It takes more than one electron at once (negative U), and there the charge 0 lies 0.70 eV higher.", "Counting from the valence-band top, the study from r²SCAN+rVV10's energies, in the same gap, has (+1/−1) at 1.74 eV.", "At a charge of +1, it has 1 Se at 1.49 Å. At a charge of −1, it has 1 Zn at 1.74 Å and 2 Mg at 2.03 to 2.06 Å, and one Zn atom has moved 0.8 Å towards it.", "HSE06 often makes so wide a gap too narrow, by a few tenths of an eV or, in the widest, by over 2 eV, so levels may lie further from one edge or both than is given, and one just inside the true gap may be missed.", "Another form of this crystal is 1 meV per atom lower, so this one may be unstable to a distortion that this supercell can't hold."]}, "run_times": {"this_property": ["Our DFT code, r²SCAN single point, 2 runs (8 atoms): 7 s (75 k-points) and 12 s (200 k-points) on 4 vCPUs (AMD EPYC).", "Our DFT code, r²SCAN single point with band energies, 3 runs (8 atoms): from 9 s (75 k-points, bands at 3 k-points) to 16 s (75 k-points, bands at 49 k-points) on 4 vCPUs (AMD EPYC), summing to 34 s.", "Our DFT code, HSE06 single point (8 atoms, 75 k-points): 32 s on 16 vCPUs (AMD EPYC).", "Our DFT code, r²SCAN DFPT Γ-point phonons, permittivity and Born charges with their ground state (8 atoms, 75 k-points, further k-points of its own for the field's response): 28 s on 16 vCPUs (AMD EPYC).", "pydefect, finite-size charge corrections, 15 runs: 2 to 5 s each on 4 vCPUs, summing to 45 s.", "Its runs, timed or not, include those on the perfect crystal, and the semilocal search for the defect's structures."]}}